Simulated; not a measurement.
{"formula": "Ba4CuRe2O12", "space_group": "C2/m", "property": "relaxed structure and formation energy", "method": {"name": "r²SCAN", "program": "dft", "known_error": "On oxides and halides in our tests, it missed measured formation enthalpies by 0.07 eV per atom and volumes by 1% on average. Its competing phases and elements may have used any of our builds. Put on one zero, their energies agreed within 0.13 meV per atom in nine of ten, but about one magnetic run in fifty ended in another state."}, "notes": ["A learned potential took the relaxation's first steps, and DFT finished it. No distortion of lower symmetry was looked for, except any that an order of spins or orbitals brings, so the crystal may be unstable against one.", "The values with spin–orbit coupling rest on a further run, with no atom moved and the spins started along c. All the others leave it out.", "The hull is built from a list of measured and predicted phases of these elements, in the same method. Most of those were relaxed by a learned potential and then loosely by DFT, which in a few left the potential's cell as it was.", "In our tests the cohesive energies of 22 transition metals missed by 0.4 eV per atom on average, and a compound carries its elements' errors in proportion.", "A label such as Ba1 counts that element's sites, in the structure's order.", "The formation energy is relative to bcc Ba, fcc Cu, hcp Re and O₂ molecules.", "r²SCAN can choose the wrong magnetic order, or give one to a crystal that really has none."], "caution": "Some of these results are doubtful; see the notes after them.", "values": {"formation_energy_eV_per_atom": -2.403, "energy_above_hull_meV_per_atom": 0, "cohesive_energy_eV_per_atom": 5.62, "band_gap_eV": 1.45, "gap_is_direct": false, "least_direct_gap_eV": 1.48, "density_g_per_cm3": 7.43, "volume_Å3_per_atom": 13.84, "magnetic_order": "ferromagnetic", "kind_of_order_is_decided_in_this_method": false, "net_moment_μB_per_formula_unit": 1.0, "formation_energy_with_spin_orbit_eV_per_atom": -2.396, "band_gap_with_spin_orbit_eV": 1.43, "dimensions_of_bonding": 3, "is_polar": false, "nearest_neighbours_Å": {"Re–O": 1.81, "Cu–O": 2.01, "Ba–O": 2.7}, "neighbours": {"Ba1": "12 O at 2.81 to 3.02 Å [BaO₁₂ anticuboctahedron]", "Ba2": "12 O at 2.70 to 2.95 Å [BaO₁₂ cuboctahedron]", "Cu": "6 O (4 at 2.01 and 2 at 2.41 Å) [CuO₆ octahedron, uneven bonds]", "Re": "6 O at 1.81 to 1.98 Å [ReO₆ octahedron, angles 87 to 95°]", "O1": "1 Re at 1.89 Å, 1 Cu at 2.41 Å (Re–O–Cu 174°) and 4 Ba (1 at 2.70, 2 at 2.81 and 1 at 3.02 Å)", "O2 and O4": "1 Re at 1.81 to 1.85 Å and 4 Ba at 2.74 to 2.98 Å", "O3": "1 Re at 1.98 Å, 1 Cu at 2.01 Å (Re–O–Cu 178°) and 4 Ba at 2.85 to 2.95 Å"}, "shortest_distances_of_other_pairs_Å": {"Ba–Re": 3.5, "Ba–Cu": 3.5, "Ba–Ba": 3.87, "Cu–Re": 3.98}, "lowest_mixture_of_other_formulas": [{"formula": "Ba16Re6O37", "space_group": "C2/m", "share_of_atoms": 0.717, "formation_energy_eV_per_atom": -2.635, "structure_is_from": "the Materials Project"}, {"formula": "BaRe2O8", "space_group": "P31m", "share_of_atoms": 0.178, "formation_energy_eV_per_atom": -2.205, "structure_is_by_analogy": true}, {"formula": "CuO", "space_group": "C2/c", "share_of_atoms": 0.105, "formation_energy_eV_per_atom": -0.771, "structure_is_from": "the Materials Project"}], "energy_above_that_mixture_meV_per_atom": -40}, "structure": {"cell": {"a": 10.148, "b": 5.594, "c": 9.726, "beta": 107.67}, "sites": [["Ba", "4i", 0.1323, 0, 0.3901], ["Ba", "4i", 0.2902, 0, 0.8762], ["Cu", "2a", 0, 0, 0], ["Re", "4i", 0.4258, 0, 0.2588], ["O", "4i", 0.2422, 0, 0.1347], ["O", "4i", 0.3875, 0, 0.642], ["O", "8j", 0.034, 0.255, 0.8695], ["O", "8j", 0.116, 0.2625, 0.6347]], "relaxed_in": "r²SCAN", "before_relaxation": {"source": "a calculated one from the Open Quantum Materials Database", "space_group": "R-3m", "cell": {"a": 5.707, "c": 27.676}, "sites": [["Ba", "6c", 0, 0, 0.1302], ["Ba", "6c", 0, 0, 0.2923], ["Cu", "3a", 0, 0, 0], ["Re", "6c", 0, 0, 0.4198], ["O", "18h", 0.158, 0.842, 0.623], ["O", "18h", 0.1587, 0.8413, 0.4553]]}}, "notes_on_the_results": {"notes": ["Another state ties with parallel spins, which are shown by convention.", "The crystal's relaxation began in space group R-3m with 19 atoms in the primitive cell, and didn't keep that symmetry.", "Through its 12 O, Ba1 shares faces with 7 Ba, 1 Cu and 3 Re, and corners with 9 Ba and 3 Re. Through its 12 O, Ba2 shares faces with 7 Ba, 3 Cu and 4 Re, and corners with 9 Ba. Through its 6 O, Cu shares faces with 8 Ba, and corners with 6 Re. Through its 6 O, Re shares faces with 7 Ba, and corners with 3 Ba and 3 Cu.", "No other structure of this formula was found to lie lower.", "The magnetic order is undecided, since the lowest states are too close to rank with confidence.", "The band gap is indirect, from the zone-boundary point k = (0.5, 0.5, 0) to a point near k = (0.86, 0.21, −0.26). Both edges of the gap belong to the minority spin. The least direct gap within one spin lies at a point near k = (0, 0.19, 0.5). Here k is in the reciprocal axes of the conventional cell.", "Without a U, the gap in r²SCAN of a compound with moments on an open d shell can be several times too narrow."]}, "run_times": {"relaxation_and_ground_state": ["The learned potential PET-MAD, first guess at the structure, which DFT may not use (19 atoms): 17 s on 4 vCPUs (AMD EPYC).", "r²SCAN single point, 4 runs (19 atoms, spin-polarised): from 34 s (32 k-points) to 87 s (108 k-points, light settings) on 4 vCPUs (Intel Xeon), summing to 3.8 min.", "r²SCAN single point, 5 runs (spin-polarised): from 12 s (19 atoms, 128 k-points, light settings) to 43 s (19 atoms, 392 k-points) on 16 vCPUs (Intel Xeon), summing to 2.2 min.", "r²SCAN relaxation (19 atoms, 196 k-points, spin-polarised, 7 steps): 2.6 min on 16 vCPUs (Intel Xeon).", "r²SCAN single point (19 atoms, 108 k-points, light settings): 26 s on 4 vCPUs (Intel Xeon).", "r²SCAN single point, 12 runs (spin-polarised): from 13 s (19 atoms, 108 k-points, light settings) to 48 s (38 atoms, 80 k-points) on 16 vCPUs, summing to 5.2 min.", "r²SCAN relaxation, 2 runs (spin-polarised, 9 steps): 25 s (38 atoms, 36 k-points) and 44 s (19 atoms, 75 k-points) on 16 vCPUs.", "r²SCAN single point with band energies, 4 runs (19 atoms, spin-polarised): from 13 s (24 k-points, bands at 18 k-points) to 53 s (160 k-points, bands at 81 k-points) on 16 vCPUs (Intel Xeon), summing to 2.5 min.", "r²SCAN+SOC single point with band energies (19 atoms, 24 k-points, bands at 18 k-points): 15 s on 16 vCPUs (AMD EPYC).", "Together these used 4.0 vCPU-hours."]}}